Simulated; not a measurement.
{"material": "amorphous SiO₂/largely crystalline HfO₂ with an oxide layer of Gd", "family": "dipole layers between amorphous silica and largely crystalline hafnia", "design": {"dopant": "Gd", "codopant": null, "share": 50}, "added_cations_1e14_per_cm2": {"Gd": 7.26}, "method": "Learned potentials made this structure. NEP89 quenched the two films, and PET-MAD relaxed them, and then, with every mass set to 25 u, melted the middle of the stack at 5000 K, held it at 3200 K for 4.5 ps, cooled it to 1400 K in 9 ps and then to 100 K, and relaxed it. r²SCAN in VASP at 420 eV (PAW, Γ point, dipole correction) then relaxed it for up to 12 steps, towards 0.12 eV/Å. Atoms tagged 0 stayed where the potentials put them, and those tagged 2 moved as one body. A threshold shift is the vacuum step of a blank, which is the same stack with a layer of HfO₂, less this stack's. The learned potential is poor for open 4f shells, so it melted Y in place of Gd, and only the DFT relaxation tells the two apart. There Gd is trivalent, with its 4f electrons held in the core, so their levels are left out of the gap. Our DFT code has no PAW file of Eu, Gd or Yb with 4f in the core, so VASP calculated these cells. The undoped ones are our DFT code's.", "check_against_measurements": "This method missed its check: for six elements, differences between mean shifts were 0.32 V off, where 0.25 was allowed and predicting no change gives 0.44. That supports a large change's direction, and not its size. The other quantities are unchecked. Measured with Gd alone, in other stacks: about −0.35 V from a cap of unknown dose, though +0.11 V without the gate's silicon overlayer (Caraveo-Frescas et al., Applied Physics Letters, 2012).", "limits": "There is no silicon channel, gate metal or fixed charge, and the layer was put at the interface by hand. The potentials have no explicit long-range electrostatics. PET-MAD's energies favour large dipoles more than r²SCAN's do, so it probably exaggerates differences between layers. The slab's free faces can set its gap. The melt's height is fixed by an assumed volume for each oxide, which the added thickness mostly repeats.", "note": "This is one small glass. Its step scatters from glass to glass by 0.6 to 1.2 V, depending on the layer, so only the mean of many is a prediction. A state's shares are of its weight inside VASP's PAW spheres, and another division would give other shares.", "zero_of_the_shifts": "The blank only adds HfO₂ to HfO₂, which should shift nothing, yet its vacuum step lies 0.26 ± 0.05 V from that of the stack with no layer, for an unknown cause. So the zero of these shifts is unsure by about that much, and those from the blank were mostly more negative than the measured ones.", "threshold_shift_of_all_cells_V": {"mean": -0.396, "standard_error": 0.07, "cells": 127, "mean_from_the_stack_with_no_layer": -0.132}, "r2SCAN": {"vacuum_step_hafnia_less_silica_eV": -0.725, "slab_gap_eV": 4.369, "highest_filled_state_shares": {"O": 0.94, "Si": 0.01, "Hf": 0.0, "Gd": 0.05}, "lowest_empty_state_shares": {"O": 0.21, "Si": 0.0, "Hf": 0.67, "Gd": 0.12}, "threshold_shift_V": -0.226, "largest_force_left_eV_per_angstrom": 0.579, "dopants": {"Gd": {"effective_coordination_number": 5.77, "oxygen_bond_angstrom": 2.334, "share_of_its_oxygens_on_Si": 0.55, "share_of_its_oxygens_on_Hf": 0.52}}, "Si_O_Si_bridges": 39, "oxygens_on_one_Si": 18, "O_O_bonds": 0}, "structure_from_the_learned_potentials": {"cell_angstrom": [10.5, 10.5, 29.0], "elements": "O O O O Si O O Si O O O Si O O Si O O Si O O O O O O O O O O Si O Si O Si O O Si O Si O O O O Si O Si O O Si O O Si Si Si O O Si O O O O O Si Si O Si Si O Si Si Si O O O O O O O O O O Hf Hf Hf Hf Hf O Hf O O Hf Hf O O O O O O O O Hf O O O Hf Hf O Hf O O Hf Hf O Hf O O Hf O O O O O O Hf O O Hf Hf Hf O O Hf Hf Hf O Hf O O O O O O O O O O O Gd Gd O Gd O O O Gd O O Gd O Gd Gd O O Gd O", "tags": "01000010101100001000110010110110011101110110101010101000111111100011011021212121222121112212122222112212122111122221211112211211211122221111122111111111111111111111", "positions_angstrom": [[1.927, 1.31, 7.623], [8.029, 9.022, 12.111], [3.949, 4.829, 5.852], [0.362, 1.265, 5.502], [1.901, 1.433, 5.99], [4.692, 8.739, 5.368], [7.098, 4.809, 17.237], [2.369, 4.428, 5.982], [8.443, 6.178, 11.972], [0.579, 6.617, 7.425], [10.207, 6.124, 15.3], [5.569, 4.866, 16.613], [9.398, 4.539, 7.203], [5.057, 4.369, 8.052], [8.849, 8.543, 6.047], [2.846, 0.21, 5.476], [8.892, 3.75, 11.022], [0.757, 1.27, 8.739], [10.086, 7.746, 5.326], [2.122, 8.178, 5.846], [9.089, 0.982, 12.082], [7.595, 0.146, 14.51], [7.41, 8.107, 5.414], [7.438, 3.297, 8.428], [5.494, 2.665, 10.082], [5.612, 6.641, 6.661], [4.891, 8.206, 9.81], [2.411, 8.127, 10.255], [5.364, 5.053, 6.621], [0.901, 3.753, 11.925], [5.306, 1.13, 10.54], [6.166, 9.104, 7.486], [8.04, 3.655, 6.951], [3.899, 6.136, 11.255], [0.143, 5.014, 9.54], [8.862, 8.542, 9.202], [9.86, 1.13, 7.935], [7.681, 4.736, 11.497], [4.051, 1.099, 11.568], [0.508, 2.43, 9.857], [2.357, 2.89, 5.428], [8.514, 10.069, 9.757], [7.553, 7.519, 11.561], [6.804, 4.389, 6.14], [10.479, 3.827, 10.633], [1.598, 4.3, 7.437], [5.669, 5.542, 15.146], [5.981, 8.136, 6.178], [6.594, 0.557, 11.392], [1.528, 5.65, 5.227], [3.873, 1.5, 13.184], [9.491, 1.085, 6.347], [6.12, 3.851, 9.192], [8.904, 10.156, 5.896], [3.611, 9.394, 7.674], [0.962, 7.053, 5.908], [2.408, 6.011, 13.935], [10.337, 8.231, 9.789], [7.751, 7.616, 9.946], [1.126, 0.03, 9.762], [6.697, 4.978, 10.21], [8.112, 10.464, 11.294], [3.831, 7.708, 11.017], [8.875, 8.168, 7.621], [4.966, 9.235, 8.564], [0.256, 5.11, 7.941], [6.206, 7.324, 12.393], [10.34, 5.597, 16.811], [3.306, 9.262, 6.074], [1.094, 8.993, 10.46], [5.133, 0.218, 9.24], [8.444, 2.309, 6.127], [2.581, 6.558, 23.711], [2.667, 5.764, 19.959], [2.577, 1.309, 23.714], [5.542, 9.54, 16.668], [6.079, 8.999, 23.77], [9.488, 6.358, 17.959], [4.326, 1.349, 21.76], [6.047, 5.227, 20.122], [9.58, 5.187, 22.24], [4.329, 2.602, 23.344], [0.83, 7.851, 23.341], [8.814, 9.37, 15.514], [7.828, 7.852, 23.341], [0.794, 8.272, 19.303], [8.458, 2.797, 17.022], [9.474, 0.316, 20.005], [7.828, 1.351, 21.759], [0.829, 2.601, 23.342], [0.788, 10.202, 19.445], [2.58, 8.999, 23.773], [4.173, 0.917, 17.766], [0.831, 4.073, 21.953], [0.825, 1.35, 21.758], [2.579, 3.75, 23.771], [9.578, 6.556, 23.712], [7.826, 6.601, 21.757], [9.611, 5.404, 20.186], [4.035, 1.678, 19.64], [6.077, 6.558, 23.712], [9.579, 3.747, 23.765], [7.301, 2.785, 15.4], [2.581, 10.437, 22.245], [0.752, 6.374, 19.525], [6.079, 1.309, 23.714], [6.079, 5.188, 22.241], [8.428, 9.192, 17.433], [8.326, 3.353, 19.012], [7.835, 5.494, 19.147], [6.683, 9.159, 18.303], [7.829, 9.324, 21.954], [6.079, 10.438, 22.244], [9.58, 8.996, 23.765], [6.08, 3.749, 23.768], [7.527, 1.602, 19.724], [4.327, 6.599, 21.755], [4.759, 3.433, 16.574], [4.177, 8.301, 18.768], [6.314, 10.343, 19.941], [5.79, 2.495, 19.81], [4.329, 4.072, 21.954], [4.329, 7.85, 23.342], [7.298, 1.207, 17.727], [4.451, 5.581, 17.648], [7.829, 2.602, 23.342], [3.492, 9.567, 17.397], [8.765, 1.985, 14.061], [4.329, 9.322, 21.955], [1.527, 10.481, 17.63], [2.847, 4.057, 17.356], [4.563, 6.512, 19.544], [9.581, 10.437, 22.242], [0.833, 9.324, 21.955], [2.579, 5.187, 22.241], [7.828, 4.074, 21.953], [2.787, 3.042, 18.989], [9.492, 1.34, 15.974], [9.166, 3.958, 13.929], [1.363, 5.6, 17.547], [2.647, 0.133, 20.12], [9.579, 1.305, 23.714], [0.828, 6.598, 21.757], [3.859, 8.516, 12.478], [7.693, 7.913, 14.752], [0.918, 9.365, 12.019], [1.997, 8.246, 13.848], [6.015, 9.137, 13.727], [2.459, 0.78, 13.557], [4.399, 5.193, 13.105], [9.98, 4.026, 16.741], [5.006, 0.74, 14.069], [6.746, 4.413, 12.758], [7.854, 5.658, 14.409], [2.932, 9.208, 15.569], [3.791, 3.1, 13.318], [1.231, 0.838, 15.534], [0.254, 1.962, 13.877], [0.93, 1.161, 12.011], [5.714, 1.341, 16.094], [6.677, 7.243, 18.833], [1.965, 3.116, 15.904], [0.899, 4.282, 14.134], [0.185, 9.427, 14.865]]}, "structure_after_r2SCAN": {"cell_angstrom": [10.5, 10.5, 29.0], "elements": "O O O O Si O O Si O O O Si O O Si O O Si O O O O O O O O O O Si O Si O Si O O Si O Si O O O O Si O Si O O Si O O Si Si Si O O Si O O O O O Si Si O Si Si O Si Si Si O O O O O O O O O O Hf Hf Hf Hf Hf O Hf O O Hf Hf O O O O O O O O Hf O O O Hf Hf O Hf O O Hf Hf O Hf O O Hf O O O O O O Hf O O Hf Hf Hf O O Hf Hf Hf O Hf O O O O O O O O O O O Gd Gd O Gd O O O Gd O O Gd O Gd Gd O O Gd O", "tags": "01000010101100001000110010110110011101110110101010101000111111100011011021212121222121112212122222112212122111122221211112211211211122221111122111111111111111111111", "positions_angstrom": [[1.927, 1.31, 7.623], [7.887, 9.023, 12.065], [3.949, 4.829, 5.852], [0.362, 1.265, 5.502], [1.901, 1.433, 5.99], [4.692, 8.739, 5.368], [7.227, 5.03, 17.005], [2.369, 4.428, 5.982], [8.472, 6.185, 11.887], [0.579, 6.617, 7.425], [10.734, 6.549, 15.088], [5.677, 5.017, 16.424], [9.398, 4.539, 7.203], [5.057, 4.369, 8.052], [8.849, 8.543, 6.047], [2.846, 0.21, 5.476], [8.994, 3.717, 10.951], [0.757, 1.27, 8.739], [10.086, 7.746, 5.326], [2.122, 8.178, 5.846], [9.141, 0.925, 12.019], [7.762, 0.36, 14.466], [7.41, 8.107, 5.414], [7.438, 3.297, 8.428], [5.404, 2.708, 10.047], [5.612, 6.641, 6.661], [4.892, 8.218, 9.802], [2.385, 8.072, 10.132], [5.364, 5.053, 6.621], [1.082, 3.865, 11.828], [5.307, 1.154, 10.473], [6.166, 9.104, 7.486], [8.04, 3.655, 6.951], [3.909, 6.053, 11.032], [0.171, 5.046, 9.528], [8.802, 8.514, 9.203], [9.86, 1.13, 7.935], [7.788, 4.709, 11.422], [4.02, 1.024, 11.468], [0.585, 2.429, 9.846], [2.357, 2.89, 5.428], [8.471, 10.043, 9.73], [7.485, 7.501, 11.55], [6.804, 4.389, 6.14], [10.592, 3.846, 10.607], [1.598, 4.3, 7.437], [5.685, 5.692, 14.958], [5.981, 8.136, 6.178], [6.646, 0.73, 11.287], [1.528, 5.65, 5.227], [3.966, 1.365, 13.099], [9.491, 1.085, 6.347], [6.116, 3.86, 9.183], [8.904, 10.156, 5.896], [3.611, 9.394, 7.674], [0.962, 7.053, 5.908], [2.599, 5.902, 13.776], [10.273, 8.171, 9.787], [7.668, 7.596, 9.922], [1.092, -0.032, 9.7], [6.751, 4.968, 10.181], [8.074, 10.46, 11.271], [3.787, 7.631, 10.914], [8.875, 8.168, 7.621], [4.966, 9.235, 8.564], [0.256, 5.11, 7.941], [6.204, 7.116, 12.436], [10.587, 5.922, 16.548], [3.306, 9.262, 6.074], [1.062, 8.919, 10.393], [5.154, 0.234, 9.183], [8.444, 2.309, 6.127], [2.852, 6.656, 23.392], [2.93, 5.834, 19.675], [2.848, 1.406, 23.395], [5.78, 9.542, 16.341], [6.35, 9.096, 23.451], [9.71, 6.626, 17.715], [4.597, 1.446, 21.441], [6.301, 5.342, 19.823], [9.851, 5.284, 21.921], [4.6, 2.699, 23.025], [1.101, 7.948, 23.023], [8.85, 9.419, 15.281], [8.099, 7.949, 23.022], [1.132, 8.362, 19.038], [8.58, 3.11, 16.769], [9.767, 0.403, 19.71], [8.099, 1.448, 21.44], [1.1, 2.698, 23.024], [1.088, 10.278, 19.194], [2.851, 9.096, 23.454], [4.469, 0.885, 17.48], [1.102, 4.17, 21.635], [1.096, 1.447, 21.439], [2.851, 3.847, 23.452], [9.849, 6.653, 23.393], [8.098, 6.698, 21.438], [9.876, 5.52, 19.889], [4.387, 1.677, 19.337], [6.348, 6.655, 23.393], [9.85, 3.844, 23.446], [7.429, 3.062, 15.139], [2.853, 10.534, 21.926], [1.021, 6.483, 19.286], [6.35, 1.406, 23.395], [6.35, 5.285, 21.922], [8.53, 9.379, 17.21], [8.573, 3.561, 18.753], [8.093, 5.697, 18.914], [6.813, 9.274, 18.07], [8.1, 9.421, 21.635], [6.35, 10.535, 21.925], [9.851, 9.093, 23.446], [6.351, 3.846, 23.45], [7.796, 1.783, 19.423], [4.598, 6.696, 21.436], [4.922, 3.558, 16.425], [4.493, 8.449, 18.515], [6.509, 10.528, 19.664], [6.065, 2.63, 19.537], [4.6, 4.169, 21.635], [4.6, 7.947, 23.023], [7.498, 1.464, 17.457], [4.592, 5.739, 17.457], [8.101, 2.699, 23.023], [3.75, 9.548, 17.077], [8.872, 2.133, 13.846], [4.6, 9.419, 21.636], [1.85, 10.438, 17.356], [3.046, 4.161, 17.237], [4.83, 6.64, 19.305], [9.852, 10.534, 21.923], [1.104, 9.421, 21.636], [2.851, 5.284, 21.922], [8.1, 4.171, 21.634], [3.086, 3.032, 18.777], [9.662, 1.748, 15.814], [9.33, 4.085, 13.671], [1.543, 5.683, 17.36], [2.928, 0.215, 19.84], [9.851, 1.402, 23.396], [1.099, 6.695, 21.438], [3.816, 8.363, 12.4], [7.791, 7.886, 14.674], [0.948, 9.277, 11.962], [1.935, 8.06, 13.87], [5.588, 8.746, 14.026], [2.537, 0.735, 13.555], [4.503, 5.133, 12.891], [9.985, 4.457, 16.281], [5.095, 0.52, 13.895], [6.861, 4.296, 12.659], [7.889, 5.635, 14.295], [3.448, 8.838, 15.289], [4.047, 2.95, 13.315], [1.264, 1.05, 15.455], [0.343, 2.047, 13.67], [1.037, 1.04, 11.926], [5.954, 1.463, 15.762], [6.902, 7.399, 18.646], [2.081, 3.222, 15.859], [1.042, 4.334, 14.025], [0.254, 9.578, 14.787]]}, "run_times": ["melt and quench of 2 cells with the learned potential PET-MAD, 64 runs (164 atoms): 2,354 to 4,982 s each on 4 vCPUs (AMD EPYC, Intel Xeon).", "r²SCAN relaxation in VASP, 128 runs (164 atoms): 1,077 to 14,718 s each on 16 vCPUs (AMD EPYC, Intel Xeon).", "HSE06 single point in VASP, 4 runs (164 atoms): 1,086 to 1,858 s each on 16 vCPUs (AMD EPYC)."]}